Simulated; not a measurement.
{"property": "how strain changes a point defect's energies", "host": "bcc Mo", "formula": "Mo", "defect": "Nb on a site of Mo", "symbol": "Nb_Mo", "method": "Plane-wave PAW DFT, in a supercell of 128 sites with 6×6×6 k-points, Methfessel–Paxton smearing of 0.2 eV and the defect's own symmetry, at 0 K and without vibrations, dispersion or spin–orbit coupling. It started on that site and was rattled and relaxed, and no other site was searched. PBEsol relaxed the atoms to 0.005 eV/Å without strain, and to 0.01 at each strain of the series. r²SCAN and RPBE each moved the atoms again, without strain. Each method has its own lattice and elastic constants, and its cutoff's middle is 390 eV in PBEsol, 450 eV in r²SCAN and 390 eV in RPBE. Each relaxed cell was searched for lower electronic states of that symmetry. A strained one starts from the unstrained structure and magnetic order, so another form may come lower under strain. Dipoles come from the stress less the perfect supercell's, averaged over the defect's own symmetry.", "known_error": "On about 4×4×4 k-points the main method (PBEsol, or RPBE in Fe, Co and Ni) missed 63 measured volumes of solutes and vacancies in elemental metals by just over 25% of their mean size on average, with every clear sign right, which narrowly fails a mark that was set beforehand. It was worst in iron and for both vacancies that were checked, whose contractions came out about twice the measured ones. No compound was checked. The series' departures from straight lines depend on the k-mesh, and are unsure.", "definitions": "Strain and stress are positive in tension. The conventional cell's a lies along x and its b in the plane of x and y, and tensors are listed as xx, yy, zz, yz, xz and xy. The elastic dipole is minus the formation energy's slope in the strain, with the atoms' chemical potentials fixed. The relaxation volume is that energy's slope in the pressure, where 1 Å³ is 6.24 meV/GPa. It's the crystal's change of volume at a fixed number of sites. An atom's listed neighbours are only its nearest, and may leave out bonds that are over about a tenth longer. Under biaxial strain the crystal is a film on the named plane with a free face, and under uniaxial stress a bar along the named direction with free sides, both by linear elasticity.", "notes": [], "host_crystal": {"space_group": "Im-3m", "a_b_c_Å": {"PBEsol": [3.13, 3.13, 3.13], "r²SCAN": [3.151, 3.151, 3.151], "RPBE": [3.175, 3.175, 3.175]}, "volume_per_atom_Å3": {"PBEsol": 15.33, "r²SCAN": 15.64, "RPBE": 16.0}, "bulk_modulus_GPa": {"PBEsol": 280, "r²SCAN": 272, "RPBE": 249}, "elastic_constants_in_PBEsol_GPa": {"C11": 498, "C12": 171, "C44": 106}}, "structure_in_PBEsol": {"point_group_within_0.04_Å": "m-3m", "in_words": "One Nb has 8 Mo at 2.73 Å, and lies on a site of Mo, which in the perfect crystal has 8 neighbours at a mean 2.71 Å.", "nearest_atoms_Å": ["Nb 0.00 0.00 0.00", "Mo 1.57 1.57 -1.57", "Mo -1.57 -1.57 1.57", "Mo -1.57 -1.57 -1.57", "Mo -1.57 1.57 -1.57", "Mo 1.57 1.57 1.57", "Mo 1.57 -1.57 -1.57", "Mo 1.57 -1.57 1.57", "Mo -1.57 1.57 1.57"]}, "Bader_charges_and_volumes_in_PBEsol": "Nb +0.58 e and 14.1 Å³", "elastic_dipole_eV": {"PBEsol": [3.3, 3.3, 3.3, 0.0, 0.0, 0.0], "r²SCAN": [3.5, 3.5, 3.5, 0.0, 0.0, 0.0], "RPBE": [3.2, 3.2, 3.2, 0.0, 0.0, 0.0]}, "relaxation_volume_Å3": {"PBEsol": 1.9, "r²SCAN": 2.0, "RPBE": 2.1}, "slopes_of_the_formation_energy": {"meV_per_%_of_biaxial_strain": {"(1 1 0)": {"PBEsol": -36, "r²SCAN": -39, "RPBE": -36}}, "meV_per_%_of_strain_under_uniaxial_stress": {"[1 0 0]": {"PBEsol": -16, "r²SCAN": -18, "RPBE": -16}}}, "agreement_of_the_methods": "Each of the defect's volumes and slopes has 3 methods. Of the 3 that aren't close to zero, they agree on every sign, and their range is a median 9% of the largest size.", "series_in_PBEsol": {"hydrostatic_pressure": {"volume_change_%": [-1.5, 0.0, 1.5], "pressure_GPa": [4.34, 0.0, -4.06], "defect": {"change_in_formation_energy_meV": [50, 0, -50], "mean_distance_from_Nb_to_its_8_nearest_Mo_Å": [2.714, 2.728, 2.742]}}, "biaxial_strain_on_(1 1 0)": {"strain_%": [-2.0, -1.0, 0.0, 1.0, 2.0], "stress_GPa": [-10.17, -4.84, 0.0, 4.36, 8.28], "volume_change_per_unit_strain": 1.09, "defect": {"change_in_formation_energy_meV": [74, 37, 0, -36, -70], "mean_distance_from_Nb_to_its_8_nearest_Mo_Å": [2.707, 2.718, 2.728, 2.739, 2.75]}}, "uniaxial_stress_along_[1 0 0]": {"strain_%": [-1.0, 0.0, 1.0], "stress_GPa": [-4.2, 0.0, 4.0], "volume_change_per_unit_strain": 0.49, "defect": {"change_in_formation_energy_meV": [17, 0, -16], "mean_distance_from_Nb_to_its_8_nearest_Mo_Å": [2.723, 2.728, 2.733]}}}, "run_times": ["PBEsol relaxation, in the DFT code (128 atoms): 67 s on 32 vCPUs (AMD EPYC).", "PBEsol relaxation and search for lower states of the perfect supercell, in the DFT code (128 atoms): 113 s on 32 vCPUs (AMD EPYC).", "PBEsol relaxation and search for lower states, in the DFT code (128 atoms): 647 s on 32 vCPUs (AMD EPYC).", "PBEsol relaxations and searches for lower states under strain of the perfect supercell, in the DFT code, 3 runs (128 atoms): 189 to 1,262 s each on 32 vCPUs (AMD EPYC).", "PBEsol relaxations and searches for lower states under strain, in the DFT code, 3 runs (128 atoms): 1,095 to 4,318 s each on 32 vCPUs (AMD EPYC).", "r²SCAN relaxation and search for lower states of the perfect supercell, in the DFT code (128 atoms): 97 s on 32 vCPUs (AMD EPYC).", "r²SCAN relaxation and search for lower states, in the DFT code (128 atoms): 601 s on 32 vCPUs (Intel Xeon).", "RPBE relaxation and search for lower states of the perfect supercell, in the DFT code (128 atoms): 63 s on 32 vCPUs (AMD EPYC).", "RPBE relaxation and search for lower states, in the DFT code (128 atoms): 321 s on 32 vCPUs (AMD EPYC)."]}